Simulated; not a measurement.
{"formula": "CaZnSi3O8", "space_group": "P-1", "property": "Seebeck coefficient against doping and temperature", "of": {"carriers": "holes"}, "method": {"name": "Boltzmann equation at a constant relaxation time, on r²SCAN's bands with spin–orbit coupling", "program": "The DFT code and BoltzTraP2 26.3.1", "known_error": "In our only tests with gaps over 1 eV in r²SCAN, on three oxides and TiCoSb, whose gaps reach 2.2 eV, it fell short of all 14 measured coefficients, typically by a third."}, "notes": ["BoltzTraP2 interpolated the bands from 205 k-points that symmetry leaves distinct, and misses further points near the edges by about 1 meV.", "Each mass is that of one parabolic band with as many holes and the same conductivity or Seebeck coefficient.", "The values without an axis are for grains of all orientations side by side. In so low a symmetry the axes are the conductivity's principal ones, which are found anew at each doping and temperature.", "While one sign of carrier conducts, the coefficient depends on how the relaxation time changes with energy, and not on its length. The second set of values has scattering in proportion to the density of states, which in doped crystals missed measurements by more, nearly always falling short, and sometimes had the wrong sign.", "Doping only moves the Fermi level in the static crystal's bands, which is crude at 10²¹ per cm³. Phonon drag and polarons are left out, and whether the crystal can be so doped or so heated isn't calculated.", "The remaining notes are on the crystal's structure and ground state.", "The gap in r²SCAN is typically 20 to 30% too narrow, by our tests."], "caution": "Some of these results are doubtful; see the notes after them.", "structure": {"cell": {"a": 7.214, "b": 8.117, "c": 7.963, "alpha": 53.88, "beta": 73.66, "gamma": 63.74}, "sites": [["Ca", "2i", 0.1484, 0.2241, 0.0454], ["Zn", "2i", 0.2057, 0.6754, 0.6367], ["Si", "2i", 0.2483, 0.3336, 0.3399], ["Si", "2i", 0.3084, 0.9181, 0.7771], ["Si", "2i", 0.3687, 0.7246, 0.2213], ["O", "2i", 0.0492, 0.4038, 0.2271], ["O", "2i", 0.175, 0.791, 0.8045], ["O", "2i", 0.2315, 0.1714, 0.589], ["O", "2i", 0.2656, 0.8446, 0.3468], ["O", "2i", 0.2738, 0.5418, 0.2985], ["O", "2i", 0.2826, 0.9293, 0.9825], ["O", "2i", 0.3845, 0.3696, 0.7913], ["O", "2i", 0.4448, 0.2026, 0.2489]], "relaxed_in": "r²SCAN", "starting_structure": "a measured one from the Crystallography Open Database"}, "values": {"net_doping_per_cm3": [1e+18, 1e+19, 1e+20, 1e+21], "seebeck_coefficient_microvolt_per_K": {"300 K": [724, 526, 328, 134], "600 K": [774, 576, 377, 177], "900 K": [796, 598, 399, 198]}, "seebeck_coefficient_with_scattering_by_density_of_states_microvolt_per_K": {"300 K": [694, 495, 297, 106], "600 K": [752, 554, 356, 157], "900 K": [782, 583, 385, 185]}, "seebeck_coefficient_by_axis_microvolt_per_K": {"best conducting": {"300 K": [731, 533, 335, 140], "600 K": [778, 579, 380, 180], "900 K": [797, 599, 400, 198]}, "second": {"300 K": [692, 493, 295, 96], "600 K": [746, 548, 349, 150], "900 K": [780, 581, 383, 184]}, "third": {"300 K": [778, 580, 381, 183], "600 K": [808, 610, 411, 207], "900 K": [826, 628, 429, 227]}}, "conductivity_over_relaxation_time_1e18_per_ohm_m_s": {"300 K": [0.0043, 0.043, 0.42, 3.6], "600 K": [0.0028, 0.028, 0.28, 2.5], "900 K": [0.002, 0.02, 0.2, 1.8]}, "conductivity_over_relaxation_time_by_axis_1e18_per_ohm_m_s": {"best conducting": {"300 K": [0.0095, 0.094, 0.93, 8.4], "600 K": [0.0065, 0.065, 0.64, 5.8], "900 K": [0.0047, 0.047, 0.46, 4.2]}, "second": {"300 K": [0.0029, 0.028, 0.28, 2.0], "600 K": [0.0014, 0.014, 0.14, 1.2], "900 K": [0.00093, 0.0092, 0.091, 0.79]}, "third": {"300 K": [0.00051, 0.0051, 0.052, 0.55], "600 K": [0.00048, 0.0048, 0.048, 0.47], "900 K": [0.0004, 0.004, 0.04, 0.38]}}, "fermi_level_below_the_valence_band_top_eV": {"300 K": [-0.17, -0.11, -0.05, 0.03], "600 K": [-0.38, -0.27, -0.15, -0.02], "900 K": [-0.62, -0.44, -0.26, -0.07]}, "conductivity_mass_in_electron_masses": {"300 K": [6.6, 6.6, 6.7, 7.7], "600 K": [10, 10, 10, 11], "900 K": [14, 14, 14, 16]}, "seebeck_mass_in_electron_masses": {"300 K": [6.0, 6.0, 5.9, 5.2], "600 K": [4.4, 4.4, 4.3, 3.9], "900 K": [3.5, 3.5, 3.4, 3.1]}, "highest_power_factor_over_relaxation_time_1e10_W_per_m_K2_s": {"300 K": 7.2, "600 K": 7.8, "900 K": 7.0}, "doping_at_that_power_factor_per_cm3": {"300 K": 5e+20, "600 K": 8e+20, "900 K": 1e+21}, "seebeck_coefficient_at_that_power_factor_microvolt_per_K": {"300 K": 185, "600 K": 197, "900 K": 198}, "gap_of_these_bands_eV": 4.83}, "ground_state": {"method": "r²SCAN", "program": "dft", "energy_above_hull_meV_per_atom": 4, "magnetic_order": "none"}, "notes_on_the_results": {"notes": ["The holes are so heavy that they may hop rather than move in bands, which the calculation assumes.", "The bands have a gap of 4.83 eV, against a gap of 4.83 eV without spin–orbit coupling.", "Within 0.3 eV of their top, the valence bands have maxima at the zone-boundary point k = (0, 0, 0.5) (one valley) and at the zone-boundary point k = (0, 0, 0.5) (one valley, 0.09 eV lower). Here k is in the reciprocal axes of the conventional cell. Valleys with a barrier of under 15 meV between them count as one.", "The highest power factor is sought among the dopings of 10¹⁷ to 10²¹ per cm³ that give the coefficient the carriers' own sign, and leave the Fermi level within 0.5 eV of the gap. At 900 K it is still rising at one of those limits.", "The remaining notes are on the crystal's structure and ground state.", "The crystal's relaxation began in space group P-1 with 52 atoms in the primitive cell, and ended within 0.03 Å of a smaller cell in that group."]}, "run_times": {"this_property": ["r²SCAN+SOC single point with band energies, 3 runs (26 atoms, 36 k-points): from 41 s (bands at 103 k-points) to 62 s (bands at 63 k-points) on 16 vCPUs, summing to 2.5 min.", "BoltzTraP2, band interpolation and Boltzmann transport (26 atoms, 12 bands, 205 irreducible k-points): 6 s on 4 vCPUs (AMD EPYC).", "BoltzTraP2, band interpolation and search for valleys (26 atoms, 12 bands, 205 irreducible k-points): 4 s on 4 vCPUs (AMD EPYC).", "Together these used 41 vCPU-minutes."]}}